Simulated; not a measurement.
{"formula": "C10H6CoN6NaO8", "space_group": "P-1", "property": "electric field gradients and quadrupole couplings", "method": {"name": "r²SCAN+rVV10", "program": "dft", "known_error": "In our tests on 74 crystals, 83 quadrupole couplings of various elements lay typically 10% from the measured ones, and within 25% four times in five, though small ones can be far off."}, "notes": ["The gradients are for atoms at rest. Vzz is the tensor's principal value of largest size. A coupling is the size of eQVzz/h, for the isotope's tabulated quadrupole moment Q (Stone, IAEA, INDC(NDS)-0833, 2021). A site's number counts its element's sites in the structure's order.", "Our tests had no ²H, and no ¹⁴N in a molecule. Where water or a CH₃, NH₃ or NH₄ group turns, a measured coupling is an average, and can be far smaller.", "The remaining notes are on the crystal's structure and ground state.", "The gap in r²SCAN+rVV10 is typically 20 to 30% too narrow, by our tests."], "caution": "Some of these results are doubtful; see the notes after them.", "structure": {"cell": {"a": 6.057, "b": 7.029, "c": 8.81, "alpha": 98.58, "beta": 100.79, "gamma": 112.69}, "sites": [["Na", "1a", 0, 0, 0], ["Co", "1f", 0.5, 0, 0.5], ["C", "2i", 0.0483, 0.6124, 0.3449], ["C", "2i", 0.0748, 0.5786, 0.7719], ["C", "2i", 0.2644, 0.4943, 0.1322], ["C", "2i", 0.3573, 0.1494, 0.7434], ["C", "2i", 0.3896, 0.6863, 0.2446], ["O", "2i", 0.2456, 0.1708, 0.8433], ["O", "2i", 0.2751, 0.9884, 0.6235], ["O", "2i", 0.3084, 0.2857, 0.4319], ["O", "2i", 0.3429, 0.107, 0.2247], ["N", "2i", 0.033, 0.3605, 0.1242], ["N", "2i", 0.2811, 0.7402, 0.3525], ["N", "2i", 0.3655, 0.1501, 0.3702], ["H", "2i", 0.0364, 0.3364, 0.569], ["H", "2i", 0.2643, 0.6852, 0.7795], ["H", "2i", 0.3509, 0.4457, 0.0464]], "relaxed_in": "r²SCAN+rVV10", "starting_structure": "a measured one from the Crystallography Open Database"}, "values": {"sites": {"Na": {"Vzz_1e21_V_per_m2": -0.64, "asymmetry": 0.82, "Vzz_axis": "at 33° to its shortest bond (to O)", "isotope": "23Na", "quadrupole_coupling_size_MHz": 1.62, "highest_NQR_line_MHz": 0.897}, "Co": {"Vzz_1e21_V_per_m2": 1.92, "asymmetry": 0.8, "isotope": "59Co", "quadrupole_coupling_size_MHz": 19.5, "highest_NQR_line_MHz": 3.89}, "C1": {"Vzz_1e21_V_per_m2": -3.06, "asymmetry": 0.95}, "C2": {"Vzz_1e21_V_per_m2": 3.43, "asymmetry": 0.61}, "C3": {"Vzz_1e21_V_per_m2": 3.47, "asymmetry": 0.65}, "C4": {"Vzz_1e21_V_per_m2": 3.2, "asymmetry": 0.43}, "C5": {"Vzz_1e21_V_per_m2": -2.43, "asymmetry": 0.81}, "O1": {"Vzz_1e21_V_per_m2": -13.6, "asymmetry": 0.33, "isotope": "17O", "quadrupole_coupling_size_MHz": 8.42, "highest_NQR_line_MHz": 2.47}, "O2": {"Vzz_1e21_V_per_m2": 10.8, "asymmetry": 0.25, "isotope": "17O", "quadrupole_coupling_size_MHz": 6.68, "highest_NQR_line_MHz": 1.98}, "O3": {"Vzz_1e21_V_per_m2": -20.6, "asymmetry": 0.53, "isotope": "17O", "quadrupole_coupling_size_MHz": 12.8, "highest_NQR_line_MHz": 3.65}, "O4": {"Vzz_1e21_V_per_m2": -20.0, "asymmetry": 0.74, "isotope": "17O", "quadrupole_coupling_size_MHz": 12.4, "highest_NQR_line_MHz": 3.41}, "N1": {"Vzz_1e21_V_per_m2": -10.1, "asymmetry": 0.43, "isotope": "14N", "quadrupole_coupling_size_MHz": 4.99, "highest_NQR_line_MHz": 4.28}, "N2": {"Vzz_1e21_V_per_m2": -5.16, "asymmetry": 0.41, "isotope": "14N", "quadrupole_coupling_size_MHz": 2.55, "highest_NQR_line_MHz": 2.17}, "N3": {"Vzz_1e21_V_per_m2": -7.29, "asymmetry": 0.2, "isotope": "14N", "quadrupole_coupling_size_MHz": 3.61, "highest_NQR_line_MHz": 2.88}, "H1": {"Vzz_1e21_V_per_m2": 2.68, "asymmetry": 0.06, "isotope": "2H", "quadrupole_coupling_size_MHz": 0.185, "highest_NQR_line_MHz": 0.142}, "H2": {"Vzz_1e21_V_per_m2": 2.7, "asymmetry": 0.08, "isotope": "2H", "quadrupole_coupling_size_MHz": 0.187, "highest_NQR_line_MHz": 0.144}, "H3": {"Vzz_1e21_V_per_m2": 2.74, "asymmetry": 0.05, "isotope": "2H", "quadrupole_coupling_size_MHz": 0.189, "highest_NQR_line_MHz": 0.145}}}, "ground_state": {"method": "r²SCAN+rVV10", "program": "dft", "energy_above_hull_meV_per_atom": 346, "magnetic_order": "none"}, "notes_on_the_results": {"notes": ["Where the asymmetry is near 1, Vzz's sign and axis say little."]}, "run_times": {"this_property": ["r²SCAN+rVV10 single point with electric field gradients (32 atoms, 120 k-points): 18 s on 16 vCPUs (AMD EPYC)."]}}